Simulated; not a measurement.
{"formula": "NaBS2", "space_group": "R-3c", "property": "Raman spectrum", "method": {"name": "harmonic modes at Γ, from force constants, Born charges and Raman tensors by perturbation theory in r²SCAN, with Placzek's formula for a powder's areas at 532 nm and 300 K, off resonance", "program": "The DFT code, with our own scripts for the modes, their symmetries and their areas", "known_error": "In our tests on 40 insulators, half of 110 measured Raman lines were met within 1.4%, and nine in ten within 7%; the line of largest area was the one that is measured strongest in 8 of 10 crystals (whose spectra we took from memory), and no efficiency was set against a measured one."}, "notes": ["Strongest means of largest area. Widths aren't calculated, and a narrow line may stand taller.", "Only a few kinds of bond are examined in naming a mode's motion, so it may also stretch others.", "The remaining notes are on the crystal's structure and ground state.", "The gap in r²SCAN is typically 20 to 30% too narrow, by our tests."], "caution": "Some of these results are doubtful; see the notes after them.", "values": {"lines_allowed_by_symmetry": 16, "strongest_line_cm-1": 322, "strongest_line_percent_of_area": 23, "strongest_line_efficiency_1e-9_per_cm_per_sr": 320, "total_efficiency_1e-9_per_cm_per_sr": 1400, "lines": [{"frequency_cm-1": 62, "symmetry": "Eg", "area_percent_of_strongest": 52, "kinetic_energy_and_motion": "S 66%, Na 25%; shifts B₃S₆ groups"}, {"frequency_cm-1": 75, "symmetry": "Eg", "area_percent_of_strongest": 82, "kinetic_energy_and_motion": "S 91%"}, {"frequency_cm-1": 96, "symmetry": "Eg", "area_percent_of_strongest": 1, "kinetic_energy_and_motion": "Na 87%"}, {"frequency_cm-1": 104, "symmetry": "Eg", "area_percent_of_strongest": 33, "kinetic_energy_and_motion": "Na 51%, S 44%"}, {"frequency_cm-1": 106, "symmetry": "A1g", "area_percent_of_strongest": 23, "kinetic_energy_and_motion": "Na 100%"}, {"frequency_cm-1": 137, "symmetry": "Eg", "area_percent_of_strongest": 24, "kinetic_energy_and_motion": "S 65%, Na 33%"}, {"frequency_cm-1": 157, "symmetry": "Eg", "area_percent_of_strongest": 6, "kinetic_energy_and_motion": "Na 93%"}, {"frequency_cm-1": 203, "symmetry": "Eg", "area_percent_of_strongest": 12, "kinetic_energy_and_motion": "S 96%; bends B₃S₆ groups"}, {"frequency_cm-1": 244, "symmetry": "Eg", "area_percent_of_strongest": 47, "kinetic_energy_and_motion": "S 85%; bends B₃S₆ groups"}, {"frequency_cm-1": 322, "symmetry": "A1g", "area_percent_of_strongest": 100, "kinetic_energy_and_motion": "S 86%; bends B₃S₆ groups"}, {"frequency_cm-1": 416, "symmetry": "Eg", "area_percent_of_strongest": 2, "kinetic_energy_and_motion": "B 94%; bends B₃S₆ groups"}, {"frequency_cm-1": 431, "symmetry": "A1g", "area_percent_of_strongest": 4, "kinetic_energy_and_motion": "S 100%; stretches B–S symmetrically"}, {"frequency_cm-1": 482, "symmetry": "Eg", "area_percent_of_strongest": "<1", "kinetic_energy_and_motion": "S 99%; stretches B–S"}, {"frequency_cm-1": 897, "symmetry": "Eg", "area_percent_of_strongest": 2, "kinetic_energy_and_motion": "B 83%, S 17%; stretches B–S"}, {"frequency_cm-1": 908, "symmetry": "Eg", "area_percent_of_strongest": 2, "kinetic_energy_and_motion": "B 86%; stretches B–S"}, {"frequency_cm-1": 951, "symmetry": "A1g", "area_percent_of_strongest": 44, "kinetic_energy_and_motion": "B 86%; stretches B–S"}], "optical_modes_by_where_symmetry_allows_them": {"Raman": "4A1g + 12Eg", "infrared": "7A2u + 11Eu", "neither Raman nor infrared": "4A1u + 8A2g"}, "mean_electronic_permittivity": 3.86}, "structure": {"cell": {"a": 15.09, "c": 7.475}, "sites": [["Na", "18e", 0.4624, 0, 0.25], ["B", "18e", 0.1182, 0, 0.25], ["S", "18e", 0.2354, 0, 0.25], ["S", "18e", 0.8764, 0, 0.25]], "relaxed_in": "r²SCAN", "starting_structure": "a measured one from the Crystallography Open Database"}, "ground_state": {"method": "r²SCAN", "program": "dft", "energy_above_hull_meV_per_atom": 3, "magnetic_order": "none"}, "notes_on_the_results": {"notes": ["The line at 75 cm⁻¹ is 82% as strong as the strongest, so a small error could make them change places.", "In the vibration at 322 cm⁻¹, with the largest move of an atom taken as 0.1 Å, the first-order changes of length include +0.03 to +0.04 Å for B–S (1.77 to 1.83 Å long) and −0.10 to 0.00 Å for Na–S (2.95 to 3.43 Å long, and changing most at 3.43).", "For the three strongest lines, the sites with at least 15% of the kinetic energy are: S1 (85%) in the A1g line at 322 cm⁻¹; S2 (82%) in the Eg line at 75 cm⁻¹; S1 (33%), S2 (32%) and Na (25%) in the Eg line at 62 cm⁻¹. An element's sites are numbered in the structure's order.", "With a least direct gap of only 2.85 eV in r²SCAN, the Raman strengths are rough, and in our test a gap of 1.2 eV gave ZnO the wrong strongest line. They grow fast as a gap narrows, so any error in the gap shows in them, and a laser of 2.33 eV that is near the real gap, or above it, gives other strengths, by resonance.", "A separate calculation of its harmonic spectrum, by frozen waves, found no imaginary mode at its own wavevectors."]}, "run_times": {"this_property": ["r²SCAN DFPT Γ-point phonons, permittivity and Born charges with their ground state (24 atoms, 32 k-points, further k-points of its own for the field's response): 1.8 min on 16 vCPUs (Intel Xeon).", "r²SCAN DFPT Raman tensors and χ⁽²⁾ with their ground state (24 atoms, 3×3×3 k-mesh, 4×4×4 k-mesh for the density and further k-points of its own for the field's response): 2.8 min on 16 vCPUs (Intel Xeon).", "Together these used 74 vCPU-minutes."]}}